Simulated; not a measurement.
{"formula": "KCN", "space_group": "Pmmn", "property": "relaxed structure and ground state", "method": {"name": "PBE", "program": "VASP 6.6.1", "in_general": "The crystal is relaxed with density functional theory in VASP, a plane-wave PAW code, using PBE, a GGA functional, with spin. DFT starts from a learned potential's guess (PET-MAD or PET-OMat) where that lies near the starting structure, and from the starting structure too where the guess goes far. A few collinear magnetic orders are tried wherever a moment survives, and the relaxation keeps the starting symmetry unless such an order lowers it. All this is at 0 K, for perfectly ordered crystals, without zero-point energy, spin–orbit coupling, a Hubbard U or long-range dispersion forces. VASP gives the energies, forces and stresses, and our own optimiser moves the atoms and the cell, with the stress corrected for the finite cutoff.", "caveats": ["At room temperature it is cubic, with its CN ions oriented at random. This is the ordered orthorhombic form that it takes when cold."]}, "values": {"volume_Å3_per_atom": 23.58, "density_g_per_cm3": 1.53, "formation_energy_eV_per_atom": -0.276, "band_gap_eV": 5.25, "least_direct_gap_eV": 5.46, "magnetic_order": "none"}, "structure": {"origin_choice": 2, "cell": {"a": 4.255, "b": 6.234, "c": 5.334}, "sites": [["K", "2a", 0.25, 0.25, 0.23], ["C", "2b", 0.25, 0.75, 0.3558], ["N", "2b", 0.25, 0.75, 0.1349]], "relaxed_in": "PBE", "starting_structure": "a calculated one from the Materials Cloud three-dimensional crystals database, as copied in the data set Massive Atomic Diversity", "before_relaxation": {"space_group": "Pmmn", "origin_choice": 2, "cell": {"a": 4.145, "b": 6.061, "c": 5.267}, "sites": [["K", "2a", 0.25, 0.25, 0.2275], ["C", "2b", 0.25, 0.75, 0.3602], ["N", "2b", 0.25, 0.75, 0.1366]]}}, "notes_on_the_results": {"notes": ["Relaxed KCN: space group Pmmn, 6 atoms in the primitive cell, 23.58 Å³ per atom, 1.53 g/cm³", "Neighbours: K has 4 N (2 at 2.88 and 2 at 3.16 Å) and 4 C (2 at 3.07 and 2 at 3.19 Å) [2 more C at 3.78 Å]. C has 1 N at 1.18 Å and 4 K (2 at 3.07 and 2 at 3.19 Å). N has 1 C at 1.18 Å and 4 K (2 at 2.88 and 2 at 3.16 Å).", "Formation energy: −0.276 eV per atom, from bcc K (space group Im-3m), graphite (space group P6_3/mmc) and N₂ molecules.", "Magnetism: no moments survive from a start with parallel spins.", "Band gap (PBE): 5.25 eV, indirect, from the zone-boundary point k = (0, 0, 0.5) to Γ. The least direct gap is 5.46 eV, at a point near k = (0, 0, 0.28). Here k is in the reciprocal axes of the conventional cell."]}, "run_times": {"this_calculation": ["VASP, PBE single point, 2 runs (6 atoms): 17 s (36 k-points, spin-polarised, light settings) and 20 s (144 k-points) on 16 vCPUs.", "The learned potential PET-OMat, finite-difference Hessian to precondition DFT's relaxation (6 atoms): 10 s on 4 vCPUs (AMD EPYC).", "VASP, PBE relaxation (6 atoms, 36 k-points, 4 steps): 34 s on 16 vCPUs (AMD EPYC).", "VASP, PBE single point with band energies (6 atoms, 72 k-points, bands at 111 k-points): 41 s on 16 vCPUs (AMD EPYC).", "Together these used 31 vCPU-minutes."]}}